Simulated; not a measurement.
{"material": "amorphous Tm₂O₃ on GaN", "family": "amorphous insulators on GaN and silicon carbide", "design": {"channel": "GaN", "host": "Tm", "guest": null, "share": 0.5, "nitrogen": 0}, "what": "one periodic stack of amorphous Tm₂O₃ and GaN(0001), with two interfaces", "formula": "Ga120Tm42H18N120O72", "method": "Quenched from the melt with the learned potential PET-MAD, and partly relaxed in r²SCAN (our DFT code) with the channel's inner planes held. The barriers use this stack's line-up, HSE06 edges for the channel, and dielectric-dependent PBE0 edges for the vibrating glass. The channel is two mirrored halves, whose backs are capped with hydrogen and face each other across a gap.", "check_against_measurements": {"summary": "Barriers for holes were compared with 18 photoemission values from three groups, mostly of simple oxides on GaN. A change of insulator within one group's values was 0.63 eV off, against 1.03 eV for predicting no change, but among the metal oxides alone it was hardly better than predicting no change. Barriers for electrons failed the same check (1.6 eV off, no better than no change), and oxynitrides, the interface's own dipole and the other properties are unchecked.", "properties": {"barrier for holes": {"bar": "missed, with an error in a change of 0.63 eV, where 0.5 was allowed and predicting no change gives 1.03", "least_change_taken_as_resolved": "0.65 eV"}}, "failed": {"barrier for electrons": "an error in a change of 1.63 eV, against a bar of 0.50 and 1.60 for predicting no change"}}, "known_limit": "Against 12 measured cases on GaN and SiC, ten of this method's conduction edges were within about 0.8 eV, as often high as low. MgO's was about 3 eV too low, and that of an oxide of Al and Ti 1.5 eV too high. So a change in the barrier for electrons between insulators was no better than predicting none. Where our DFT code holds a lanthanide's 4f shell in the core, it uses pslibrary's PAW files with an added f projector. That projector was set by agreement with VASP, so a repeat in VASP isn't wholly independent.", "caveats": ["The learned potential treated Tm as Lu. DFT has Tm with its 4f shell in the core, so the edges leave out any 4f levels.", "By our own rule, a cell is partly crystallised if its cations' strongest Bragg peak is over half a perfect crystal's. Glassy ones have 0.15 to 0.4 of it, and some lie between.", "The hybrid's gaps of these glasses can miss those of real films by about 2 eV either way. Silica's is 9.9 eV against a measured 8.9 (Afanas'ev and Stesmans, 2000), and MgO's barriers on GaN are 2.3 eV for holes and 0.1 for electrons, against a measured 1.2 and 2.8 (Supardan and colleagues, 2019)."], "quench_ps": 14.1, "partly_crystallised": false, "strongest_bragg_peak_of_the_cations": 0.377, "barriers_ev": {"electrons": 0.938, "holes": 1.568}, "r2scan_gap_at_one_k_point_ev": 2.342, "largest_force_left_ev_angstrom": 0.088, "structure_from_learned_potential": {"lattice_angstrom": [[9.567, 5.524, 0.0], [-9.567, 5.524, 0.0], [0.0, 0.0, 45.065]], "sites_fractional": [["Ga", 0.9902, 0.4933, 0.6233], ["Ga", 0.1551, 0.8273, 0.6209], ["Ga", 0.9926, 0.9942, 0.6236], ["Ga", 0.1563, 0.3241, 0.6224], ["Ga", 0.3248, 0.6579, 0.6201], ["Ga", 0.321, 0.1542, 0.6231], ["Ga", 0.4889, 0.4895, 0.6216], ["Ga", 0.6563, 0.8245, 0.622], ["Ga", 0.4917, 0.9928, 0.6205], ["Ga", 0.6571, 0.3265, 0.6237], ["Ga", 0.8261, 0.6606, 0.6235], ["Ga", 0.8231, 0.1601, 0.6219], ["N", 0.1566, 0.6592, 0.6081], ["N", 0.3247, 0.9913, 0.6073], ["N", 0.1573, 0.1593, 0.6083], ["N", 0.3241, 0.4908, 0.6077], ["N", 0.4925, 0.8261, 0.6073], ["N", 0.491, 0.3242, 0.6087], ["N", 0.6582, 0.6576, 0.6087], ["N", 0.8249, 0.994, 0.6088], ["N", 0.6586, 0.1622, 0.6083], ["N", 0.8236, 0.4936, 0.6089], ["N", 0.9891, 0.8272, 0.6081], ["N", 0.9906, 0.3268, 0.6084], ["Ga", 0.1651, 0.6657, 0.5648], ["Ga", 0.3323, 0.9994, 0.5646], ["Ga", 0.1655, 0.1657, 0.5652], ["Ga", 0.3322, 0.4984, 0.5646], ["Ga", 0.4997, 0.8327, 0.5644], ["Ga", 0.4991, 0.3319, 0.5653], ["Ga", 0.666, 0.6654, 0.5652], ["Ga", 0.8329, 0.9995, 0.5653], ["Ga", 0.6662, 0.1669, 0.5649], ["Ga", 0.8322, 0.4993, 0.5655], ["Ga", 0.9983, 0.8328, 0.5649], ["Ga", 0.999, 0.3328, 0.5651], ["N", 0.0, 0.5, 0.5508], ["N", 0.1667, 0.8333, 0.5508], ["N", 0.0, 0.0, 0.5508], ["N", 0.1667, 0.3333, 0.5508], ["N", 0.3333, 0.6667, 0.5508], ["N", 0.3333, 0.1667, 0.5508], ["N", 0.5, 0.5, 0.5508], ["N", 0.6667, 0.8333, 0.5508], ["N", 0.5, 0.0, 0.5508], ["N", 0.6667, 0.3333, 0.5508], ["N", 0.8333, 0.6667, 0.5508], ["N", 0.8333, 0.1667, 0.5508], ["Ga", 0.0, 0.5, 0.5073], ["Ga", 0.1667, 0.8333, 0.5073], ["Ga", 0.0, 0.0, 0.5073], ["Ga", 0.1667, 0.3333, 0.5073], ["Ga", 0.3333, 0.6667, 0.5073], ["Ga", 0.3333, 0.1667, 0.5073], ["Ga", 0.5, 0.5, 0.5073], ["Ga", 0.6667, 0.8333, 0.5073], ["Ga", 0.5, 0.0, 0.5073], ["Ga", 0.6667, 0.3333, 0.5073], ["Ga", 0.8333, 0.6667, 0.5073], ["Ga", 0.8333, 0.1667, 0.5073], ["N", 0.1667, 0.6667, 0.4931], ["N", 0.3333, 1.0, 0.4931], ["N", 0.1667, 0.1667, 0.4931], ["N", 0.3333, 0.5, 0.4931], ["N", 0.5, 0.8333, 0.4931], ["N", 0.5, 0.3333, 0.4931], ["N", 0.6667, 0.6667, 0.4931], ["N", 0.8333, 1.0, 0.4931], ["N", 0.6667, 0.1667, 0.4931], ["N", 0.8333, 0.5, 0.4931], ["N", 0.0, 0.8333, 0.4931], ["N", 1.0, 0.3333, 0.4931], ["Ga", 0.1667, 0.6667, 0.4497], ["Ga", 0.3333, 1.0, 0.4497], ["Ga", 0.1667, 0.1667, 0.4497], ["Ga", 0.3333, 0.5, 0.4497], ["Ga", 0.5, 0.8333, 0.4497], ["Ga", 0.5, 0.3333, 0.4497], ["Ga", 0.6667, 0.6667, 0.4497], ["Ga", 0.8333, 1.0, 0.4497], ["Ga", 0.6667, 0.1667, 0.4497], ["Ga", 0.8333, 0.5, 0.4497], ["Ga", 0.0, 0.8333, 0.4497], ["Ga", 1.0, 0.3333, 0.4497], ["N", 0.0, 0.5, 0.4355], ["N", 0.1667, 0.8333, 0.4355], ["N", 0.0, 0.0, 0.4355], ["N", 0.1667, 0.3333, 0.4355], ["N", 0.3333, 0.6667, 0.4355], ["N", 0.3333, 0.1667, 0.4355], ["N", 0.5, 0.5, 0.4355], ["N", 0.6667, 0.8333, 0.4355], ["N", 0.5, 0.0, 0.4355], ["N", 0.6667, 0.3333, 0.4355], ["N", 0.8333, 0.6667, 0.4355], ["N", 0.8333, 0.1667, 0.4355], ["Ga", 0.0, 0.5, 0.3921], ["Ga", 0.1667, 0.8333, 0.3921], ["Ga", 0.0, 0.0, 0.3921], ["Ga", 0.1667, 0.3333, 0.3921], ["Ga", 0.3333, 0.6667, 0.3921], ["Ga", 0.3333, 0.1667, 0.3921], ["Ga", 0.5, 0.5, 0.3921], ["Ga", 0.6667, 0.8333, 0.3921], ["Ga", 0.5, 0.0, 0.3921], ["Ga", 0.6667, 0.3333, 0.3921], ["Ga", 0.8333, 0.6667, 0.3921], ["Ga", 0.8333, 0.1667, 0.3921], ["N", 0.1667, 0.6667, 0.3779], ["N", 0.3333, 1.0, 0.3779], ["N", 0.1667, 0.1667, 0.3779], ["N", 0.3333, 0.5, 0.3779], ["N", 0.5, 0.8333, 0.3779], ["N", 0.5, 0.3333, 0.3779], ["N", 0.6667, 0.6667, 0.3779], ["N", 0.8333, 1.0, 0.3779], ["N", 0.6667, 0.1667, 0.3779], ["N", 0.8333, 0.5, 0.3779], ["N", 0.0, 0.8333, 0.3779], ["N", 1.0, 0.3333, 0.3779], ["H", 0.3333, 1.0, 0.3552], ["H", 0.1667, 0.1667, 0.3552], ["H", 0.3333, 0.5, 0.3552], ["H", 0.5, 0.8333, 0.3552], ["H", 0.6667, 0.6667, 0.3552], ["H", 0.6667, 0.1667, 0.3552], ["H", 0.8333, 0.5, 0.3552], ["H", 0.0, 0.8333, 0.3552], ["H", 1.0, 0.3333, 0.3552], ["Ga", 0.0081, 0.5039, 0.9969], ["Ga", 0.1813, 0.8433, 0.9974], ["Ga", 0.0119, 0.0079, 0.0], ["Ga", 0.1724, 0.3363, 0.0001], ["Ga", 0.3424, 0.6735, 0.0012], ["Ga", 0.3419, 0.1715, 0.9998], ["Ga", 0.5056, 0.5046, 0.0088], ["Ga", 0.6787, 0.8408, 0.9995], ["Ga", 0.5113, 0.0033, 0.0007], ["Ga", 0.6763, 0.344, 0.9994], ["Ga", 0.8488, 0.6744, 0.0001], ["Ga", 0.84, 0.1732, 0.0012], ["N", 0.1728, 0.6724, 0.0128], ["N", 0.3442, 0.0064, 0.0142], ["N", 0.1763, 0.1727, 0.0146], ["N", 0.3381, 0.5037, 0.0154], ["N", 0.5109, 0.8365, 0.0151], ["N", 0.5078, 0.3383, 0.0149], ["N", 0.6763, 0.6712, 0.0138], ["N", 0.8435, 0.006, 0.0144], ["N", 0.673, 0.1753, 0.0143], ["N", 0.8449, 0.5067, 0.0141], ["N", 0.013, 0.8421, 0.0139], ["N", 0.0083, 0.3398, 0.0143], ["Ga", 0.1662, 0.6674, 0.0566], ["Ga", 0.3341, 1.0, 0.0572], ["Ga", 0.1678, 0.1673, 0.0576], ["Ga", 0.3316, 0.5, 0.0589], ["Ga", 0.5014, 0.8339, 0.0579], ["Ga", 0.5009, 0.3314, 0.0586], ["Ga", 0.6702, 0.6697, 0.0583], ["Ga", 0.8351, 0.0011, 0.0575], ["Ga", 0.6673, 0.1677, 0.0575], ["Ga", 0.8355, 0.5007, 0.0572], ["Ga", 0.0027, 0.8351, 0.0572], ["Ga", 0.0009, 0.3348, 0.0574], ["N", 0.0, 0.5, 0.0718], ["N", 0.1667, 0.8333, 0.0718], ["N", 0.0, 0.0, 0.0718], ["N", 0.1667, 0.3333, 0.0718], ["N", 0.3333, 0.6667, 0.0718], ["N", 0.3333, 0.1667, 0.0718], ["N", 0.5, 0.5, 0.0718], ["N", 0.6667, 0.8333, 0.0718], ["N", 0.5, 0.0, 0.0718], ["N", 0.6667, 0.3333, 0.0718], ["N", 0.8333, 0.6667, 0.0718], ["N", 0.8333, 0.1667, 0.0718], ["Ga", 0.0, 0.5, 0.1153], ["Ga", 0.1667, 0.8333, 0.1153], ["Ga", 0.0, 0.0, 0.1153], ["Ga", 0.1667, 0.3333, 0.1153], ["Ga", 0.3333, 0.6667, 0.1153], ["Ga", 0.3333, 0.1667, 0.1153], ["Ga", 0.5, 0.5, 0.1153], ["Ga", 0.6667, 0.8333, 0.1153], ["Ga", 0.5, 0.0, 0.1153], ["Ga", 0.6667, 0.3333, 0.1153], ["Ga", 0.8333, 0.6667, 0.1153], ["Ga", 0.8333, 0.1667, 0.1153], ["N", 0.1667, 0.6667, 0.1295], ["N", 0.3333, 1.0, 0.1295], ["N", 0.1667, 0.1667, 0.1295], ["N", 0.3333, 0.5, 0.1295], ["N", 0.5, 0.8333, 0.1295], ["N", 0.5, 0.3333, 0.1295], ["N", 0.6667, 0.6667, 0.1295], ["N", 0.8333, 1.0, 0.1295], ["N", 0.6667, 0.1667, 0.1295], ["N", 0.8333, 0.5, 0.1295], ["N", 0.0, 0.8333, 0.1295], ["N", 1.0, 0.3333, 0.1295], ["Ga", 0.1667, 0.6667, 0.1729], ["Ga", 0.3333, 1.0, 0.1729], ["Ga", 0.1667, 0.1667, 0.1729], ["Ga", 0.3333, 0.5, 0.1729], ["Ga", 0.5, 0.8333, 0.1729], ["Ga", 0.5, 0.3333, 0.1729], ["Ga", 0.6667, 0.6667, 0.1729], ["Ga", 0.8333, 1.0, 0.1729], ["Ga", 0.6667, 0.1667, 0.1729], ["Ga", 0.8333, 0.5, 0.1729], ["Ga", 0.0, 0.8333, 0.1729], ["Ga", 1.0, 0.3333, 0.1729], ["N", 0.0, 0.5, 0.1871], ["N", 0.1667, 0.8333, 0.1871], ["N", 0.0, 0.0, 0.1871], ["N", 0.1667, 0.3333, 0.1871], ["N", 0.3333, 0.6667, 0.1871], ["N", 0.3333, 0.1667, 0.1871], ["N", 0.5, 0.5, 0.1871], ["N", 0.6667, 0.8333, 0.1871], ["N", 0.5, 0.0, 0.1871], ["N", 0.6667, 0.3333, 0.1871], ["N", 0.8333, 0.6667, 0.1871], ["N", 0.8333, 0.1667, 0.1871], ["Ga", 0.0, 0.5, 0.2305], ["Ga", 0.1667, 0.8333, 0.2305], ["Ga", 0.0, 0.0, 0.2305], ["Ga", 0.1667, 0.3333, 0.2305], ["Ga", 0.3333, 0.6667, 0.2305], ["Ga", 0.3333, 0.1667, 0.2305], ["Ga", 0.5, 0.5, 0.2305], ["Ga", 0.6667, 0.8333, 0.2305], ["Ga", 0.5, 0.0, 0.2305], ["Ga", 0.6667, 0.3333, 0.2305], ["Ga", 0.8333, 0.6667, 0.2305], ["Ga", 0.8333, 0.1667, 0.2305], ["N", 0.1667, 0.6667, 0.2447], ["N", 0.3333, 1.0, 0.2447], ["N", 0.1667, 0.1667, 0.2447], ["N", 0.3333, 0.5, 0.2447], ["N", 0.5, 0.8333, 0.2447], ["N", 0.5, 0.3333, 0.2447], ["N", 0.6667, 0.6667, 0.2447], ["N", 0.8333, 1.0, 0.2447], ["N", 0.6667, 0.1667, 0.2447], ["N", 0.8333, 0.5, 0.2447], ["N", 0.0, 0.8333, 0.2447], ["N", 1.0, 0.3333, 0.2447], ["H", 0.3333, 1.0, 0.2674], ["H", 0.1667, 0.1667, 0.2674], ["H", 0.3333, 0.5, 0.2674], ["H", 0.5, 0.8333, 0.2674], ["H", 0.6667, 0.6667, 0.2674], ["H", 0.6667, 0.1667, 0.2674], ["H", 0.8333, 0.5, 0.2674], ["H", 0.0, 0.8333, 0.2674], ["H", 1.0, 0.3333, 0.2674], ["O", 0.3207, 0.3393, 0.7189], ["Tm", 0.0278, 0.8513, 0.9328], ["Tm", 0.2897, 0.758, 0.8779], ["O", 0.1417, 0.3285, 0.663], ["Tm", 0.7133, 0.5497, 0.9303], ["O", 0.6097, 0.1854, 0.9108], ["O", 0.8683, 0.6965, 0.9599], ["Tm", 0.8329, 0.3634, 0.8176], ["O", 0.3057, 0.1324, 0.6626], ["O", 0.125, 0.9952, 0.7331], ["O", 0.141, 0.8325, 0.893], ["O", 0.1338, 0.4649, 0.7186], ["Tm", 0.1111, 0.6099, 0.7471], ["O", 0.3535, 0.6624, 0.9611], ["Tm", 0.5016, 0.0681, 0.8148], ["O", 0.3334, 0.0708, 0.8359], ["O", 0.9751, 0.8995, 0.8359], ["Tm", 0.0573, 0.3346, 0.8739], ["Tm", 0.2856, 0.7213, 0.8093], ["O", 0.9718, 0.9753, 0.6642], ["O", 0.7031, 0.224, 0.7835], ["O", 0.3346, 0.1522, 0.8984], ["Tm", 0.4352, 0.4927, 0.7557], ["Tm", 0.5166, 0.8182, 0.9343], ["O", 0.0862, 0.5278, 0.8913], ["O", 0.9657, 0.2915, 0.8309], ["Tm", 0.0116, 0.8443, 0.6938], ["Tm", 0.6114, 0.8431, 0.8158], ["O", 0.6493, 0.9832, 0.7225], ["O", 0.8397, 0.5508, 0.8359], ["O", 0.2675, 0.3232, 0.7782], ["Tm", 0.1995, 0.5123, 0.9335], ["O", 0.6282, 0.6983, 0.8457], ["O", 0.0164, 0.02, 0.9007], ["O", 0.2968, 0.6004, 0.7711], ["O", 0.6479, 0.8084, 0.6627], ["Tm", 0.1328, 0.1921, 0.7409], ["O", 0.9862, 0.6589, 0.7185], ["O", 0.1403, 0.818, 0.6619], ["O", 0.5485, 0.4183, 0.7828], ["O", 0.5834, 0.696, 0.7772], ["Tm", 0.9514, 0.0868, 0.8179], ["O", 0.6493, 0.2134, 0.8465], ["O", 0.1889, 0.3455, 0.9596], ["O", 0.7831, 0.4514, 0.8994], ["O", 0.0027, 0.2091, 0.7763], ["O", 0.3097, 0.809, 0.7265], ["Tm", 0.7884, 0.7994, 0.7596], ["Tm", 0.8614, 0.0355, 0.9347], ["O", 0.9583, 0.4695, 0.6635], ["Tm", 0.0103, 0.7475, 0.8112], ["O", 0.5315, 0.4678, 0.9044], ["Tm", 0.5545, 0.3047, 0.8819], ["Tm", 0.483, 0.7983, 0.7456], ["Tm", 0.3005, 0.4913, 0.6891], ["O", 0.8767, 0.2051, 0.8996], ["O", 0.854, 0.7199, 0.8996], ["Tm", 0.6392, 0.6431, 0.6885], ["Tm", 0.8067, 0.9769, 0.6875], ["O", 0.6905, 0.3826, 0.9595], ["Tm", 0.3523, 0.252, 0.8126], ["Tm", 0.602, 0.3002, 0.7531], ["O", 0.0156, 0.4996, 0.7885], ["Tm", 0.3084, 0.8155, 0.6799], ["O", 0.7864, 0.9632, 0.783], ["Tm", 0.1713, 0.0243, 0.8672], ["Tm", 0.9782, 0.3193, 0.6889], ["O", 0.8363, 0.1758, 0.9608], ["Tm", 0.6628, 0.5619, 0.8173], ["Tm", 0.2178, 0.209, 0.931], ["O", 0.6992, 0.8499, 0.959], ["O", 0.1582, 0.2011, 0.8374], ["Tm", 0.8069, 0.1424, 0.7538], ["O", 0.4842, 0.9788, 0.6614], ["O", 0.1758, 0.7994, 0.7798], ["O", 0.5165, 0.9829, 0.9607], ["O", 0.9451, 0.1447, 0.7181], ["O", 0.45, 0.8651, 0.8409], ["O", 0.3149, 0.6514, 0.661], ["Tm", 0.9603, 0.6201, 0.8781], ["O", 0.699, 0.9111, 0.9027], ["O", 0.1361, 0.7123, 0.8412], ["Tm", 0.4176, 0.5185, 0.8735], ["O", 0.8021, 0.1475, 0.6639], ["O", 0.4489, 0.9229, 0.9017], ["O", 0.2281, 0.3654, 0.8992], ["O", 0.275, 0.5408, 0.8364], ["Tm", 0.2941, 0.9765, 0.7499], ["Tm", 0.4433, 0.2883, 0.6888], ["O", 0.4793, 0.6372, 0.7178], ["O", 0.0318, 0.0269, 0.9583], ["O", 0.4935, 0.398, 0.8439], ["O", 0.8104, 0.8119, 0.7137], ["O", 0.82, 0.6527, 0.6654], ["O", 0.3583, 0.1868, 0.9594], ["O", 0.7883, 0.2994, 0.7206], ["O", 0.4706, 0.4754, 0.6634], ["O", 0.4795, 0.8992, 0.7852], ["O", 0.7659, 0.9968, 0.8442], ["Tm", 0.6237, 0.1322, 0.6908], ["O", 0.4717, 0.1448, 0.7201], ["Tm", 0.8217, 0.4928, 0.6937], ["Tm", 0.1473, 0.4053, 0.7998], ["Tm", 0.8163, 0.3227, 0.9329], ["O", 0.0122, 0.4881, 0.9558], ["O", 0.2038, 0.8749, 0.9567], ["O", 0.3813, 0.6537, 0.9015], ["Tm", 0.8106, 0.8529, 0.873], ["Tm", 0.405, 0.047, 0.9331], ["O", 0.6298, 0.4654, 0.7185], ["Tm", 0.658, 0.0636, 0.8804], ["O", 0.6403, 0.3133, 0.6657], ["O", 0.4154, 0.1397, 0.7796], ["O", 0.8321, 0.6769, 0.785]]}, "structure_after_r2scan": {"lattice_angstrom": [[9.567, 5.524, 0.0], [-9.567, 5.524, 0.0], [0.0, 0.0, 45.065]], "sites_fractional": [["Ga", 0.991, 0.4952, 0.6231], ["Ga", 0.1562, 0.8291, 0.6207], ["Ga", 0.9938, 0.9962, 0.6232], ["Ga", 0.1579, 0.3263, 0.6221], ["Ga", 0.3262, 0.6599, 0.6196], ["Ga", 0.3213, 0.1552, 0.6228], ["Ga", 0.4901, 0.4914, 0.6213], ["Ga", 0.6575, 0.8269, 0.6216], ["Ga", 0.4929, 0.9948, 0.62], ["Ga", 0.6584, 0.3287, 0.6237], ["Ga", 0.828, 0.6627, 0.6234], ["Ga", 0.8244, 0.1621, 0.6215], ["N", 0.1575, 0.6609, 0.608], ["N", 0.3255, 0.9927, 0.6071], ["N", 0.1583, 0.1613, 0.6081], ["N", 0.3255, 0.4927, 0.6074], ["N", 0.4936, 0.8281, 0.607], ["N", 0.4918, 0.3255, 0.6086], ["N", 0.6598, 0.6596, 0.6087], ["N", 0.8261, 0.9959, 0.6085], ["N", 0.6597, 0.1644, 0.6081], ["N", 0.8245, 0.4954, 0.6088], ["N", 0.9904, 0.829, 0.6079], ["N", 0.9919, 0.3289, 0.6083], ["Ga", 0.1649, 0.6658, 0.5648], ["Ga", 0.3323, 0.9995, 0.5644], ["Ga", 0.1656, 0.166, 0.5651], ["Ga", 0.3324, 0.4986, 0.5645], ["Ga", 0.4998, 0.833, 0.5642], ["Ga", 0.4992, 0.332, 0.5653], ["Ga", 0.6663, 0.6657, 0.5652], ["Ga", 0.833, 0.9998, 0.5652], ["Ga", 0.6662, 0.1672, 0.5648], ["Ga", 0.8321, 0.4995, 0.5655], ["Ga", 0.9984, 0.8329, 0.5649], ["Ga", 0.9993, 0.3332, 0.5651], ["N", 0.0, 0.5, 0.5508], ["N", 0.1667, 0.8333, 0.5508], ["N", 0.0, 0.0, 0.5508], ["N", 0.1667, 0.3333, 0.5508], ["N", 0.3333, 0.6667, 0.5508], ["N", 0.3333, 0.1667, 0.5508], ["N", 0.5, 0.5, 0.5508], ["N", 0.6667, 0.8333, 0.5508], ["N", 0.5, 0.0, 0.5508], ["N", 0.6667, 0.3333, 0.5508], ["N", 0.8333, 0.6667, 0.5508], ["N", 0.8333, 0.1667, 0.5508], ["Ga", 0.0, 0.5, 0.5073], ["Ga", 0.1667, 0.8333, 0.5073], ["Ga", 0.0, 0.0, 0.5073], ["Ga", 0.1667, 0.3333, 0.5073], ["Ga", 0.3333, 0.6667, 0.5073], ["Ga", 0.3333, 0.1667, 0.5073], ["Ga", 0.5, 0.5, 0.5073], ["Ga", 0.6667, 0.8333, 0.5073], ["Ga", 0.5, 0.0, 0.5073], ["Ga", 0.6667, 0.3333, 0.5073], ["Ga", 0.8333, 0.6667, 0.5073], ["Ga", 0.8333, 0.1667, 0.5073], ["N", 0.1667, 0.6667, 0.4931], ["N", 0.3333, 1.0, 0.4931], ["N", 0.1667, 0.1667, 0.4931], ["N", 0.3333, 0.5, 0.4931], ["N", 0.5, 0.8333, 0.4931], ["N", 0.5, 0.3333, 0.4931], ["N", 0.6667, 0.6667, 0.4931], ["N", 0.8333, 1.0, 0.4931], ["N", 0.6667, 0.1667, 0.4931], ["N", 0.8333, 0.5, 0.4931], ["N", 0.0, 0.8333, 0.4931], ["N", 1.0, 0.3333, 0.4931], ["Ga", 0.1667, 0.6667, 0.4497], ["Ga", 0.3333, 1.0, 0.4497], ["Ga", 0.1667, 0.1667, 0.4497], ["Ga", 0.3333, 0.5, 0.4497], ["Ga", 0.5, 0.8333, 0.4497], ["Ga", 0.5, 0.3333, 0.4497], ["Ga", 0.6667, 0.6667, 0.4497], ["Ga", 0.8333, 1.0, 0.4497], ["Ga", 0.6667, 0.1667, 0.4497], ["Ga", 0.8333, 0.5, 0.4497], ["Ga", 0.0, 0.8333, 0.4497], ["Ga", 1.0, 0.3333, 0.4497], ["N", 0.0, 0.5, 0.4355], ["N", 0.1667, 0.8333, 0.4355], ["N", 0.0, 0.0, 0.4355], ["N", 0.1667, 0.3333, 0.4355], ["N", 0.3333, 0.6667, 0.4355], ["N", 0.3333, 0.1667, 0.4355], ["N", 0.5, 0.5, 0.4355], ["N", 0.6667, 0.8333, 0.4355], ["N", 0.5, 0.0, 0.4355], ["N", 0.6667, 0.3333, 0.4355], ["N", 0.8333, 0.6667, 0.4355], ["N", 0.8333, 0.1667, 0.4355], ["Ga", 0.0, 0.5, 0.3921], ["Ga", 0.1667, 0.8333, 0.3921], ["Ga", 0.0, 0.0, 0.3921], ["Ga", 0.1667, 0.3333, 0.3921], ["Ga", 0.3333, 0.6667, 0.3921], ["Ga", 0.3333, 0.1667, 0.3921], ["Ga", 0.5, 0.5, 0.3921], ["Ga", 0.6667, 0.8333, 0.3921], ["Ga", 0.5, 0.0, 0.3921], ["Ga", 0.6667, 0.3333, 0.3921], ["Ga", 0.8333, 0.6667, 0.3921], ["Ga", 0.8333, 0.1667, 0.3921], ["N", 0.1667, 0.6667, 0.3779], ["N", 0.3333, 1.0, 0.3779], ["N", 0.1667, 0.1667, 0.3779], ["N", 0.3333, 0.5, 0.3779], ["N", 0.5, 0.8333, 0.3779], ["N", 0.5, 0.3333, 0.3779], ["N", 0.6667, 0.6667, 0.3779], ["N", 0.8333, 1.0, 0.3779], ["N", 0.6667, 0.1667, 0.3779], ["N", 0.8333, 0.5, 0.3779], ["N", 0.0, 0.8333, 0.3779], ["N", 1.0, 0.3333, 0.3779], ["H", 0.3333, 1.0, 0.3552], ["H", 0.1667, 0.1667, 0.3552], ["H", 0.3333, 0.5, 0.3552], ["H", 0.5, 0.8333, 0.3552], ["H", 0.6667, 0.6667, 0.3552], ["H", 0.6667, 0.1667, 0.3552], ["H", 0.8333, 0.5, 0.3552], ["H", 0.0, 0.8333, 0.3552], ["H", 1.0, 0.3333, 0.3552], ["Ga", 0.0073, 0.5036, 0.9971], ["Ga", 0.1803, 0.8432, 0.9977], ["Ga", 0.0112, 0.0081, 1.0], ["Ga", 0.1713, 0.3361, 0.0002], ["Ga", 0.3414, 0.673, 0.0014], ["Ga", 0.3408, 0.171, 0.9999], ["Ga", 0.5043, 0.5039, 0.0085], ["Ga", 0.6776, 0.8403, 0.9998], ["Ga", 0.5099, 0.0031, 0.0009], ["Ga", 0.6753, 0.3442, 0.9993], ["Ga", 0.848, 0.6743, 0.0002], ["Ga", 0.8389, 0.1733, 0.0014], ["N", 0.1721, 0.6723, 0.013], ["N", 0.3433, 0.0062, 0.0145], ["N", 0.1755, 0.1728, 0.0147], ["N", 0.3371, 0.5031, 0.0155], ["N", 0.5101, 0.8363, 0.0153], ["N", 0.5068, 0.3379, 0.015], ["N", 0.6755, 0.6707, 0.0139], ["N", 0.8429, 0.0062, 0.0144], ["N", 0.6722, 0.1754, 0.0144], ["N", 0.8443, 0.5067, 0.0142], ["N", 0.0124, 0.8425, 0.0141], ["N", 0.0075, 0.3396, 0.0144], ["Ga", 0.1659, 0.6673, 0.0566], ["Ga", 0.334, 1.0, 0.0572], ["Ga", 0.1675, 0.1672, 0.0575], ["Ga", 0.3315, 0.5, 0.0587], ["Ga", 0.5013, 0.834, 0.0579], ["Ga", 0.5007, 0.3314, 0.0584], ["Ga", 0.67, 0.6695, 0.0582], ["Ga", 0.8351, 0.0012, 0.0575], ["Ga", 0.667, 0.1677, 0.0574], ["Ga", 0.8355, 0.5007, 0.0571], ["Ga", 0.0027, 0.8353, 0.0571], ["Ga", 0.0009, 0.3349, 0.0573], ["N", 0.0, 0.5, 0.0718], ["N", 0.1667, 0.8333, 0.0718], ["N", 0.0, 0.0, 0.0718], ["N", 0.1667, 0.3333, 0.0718], ["N", 0.3333, 0.6667, 0.0718], ["N", 0.3333, 0.1667, 0.0718], ["N", 0.5, 0.5, 0.0718], ["N", 0.6667, 0.8333, 0.0718], ["N", 0.5, 0.0, 0.0718], ["N", 0.6667, 0.3333, 0.0718], ["N", 0.8333, 0.6667, 0.0718], ["N", 0.8333, 0.1667, 0.0718], ["Ga", 0.0, 0.5, 0.1153], ["Ga", 0.1667, 0.8333, 0.1153], ["Ga", 0.0, 0.0, 0.1153], ["Ga", 0.1667, 0.3333, 0.1153], ["Ga", 0.3333, 0.6667, 0.1153], ["Ga", 0.3333, 0.1667, 0.1153], ["Ga", 0.5, 0.5, 0.1153], ["Ga", 0.6667, 0.8333, 0.1153], ["Ga", 0.5, 0.0, 0.1153], ["Ga", 0.6667, 0.3333, 0.1153], ["Ga", 0.8333, 0.6667, 0.1153], ["Ga", 0.8333, 0.1667, 0.1153], ["N", 0.1667, 0.6667, 0.1295], ["N", 0.3333, 1.0, 0.1295], ["N", 0.1667, 0.1667, 0.1295], ["N", 0.3333, 0.5, 0.1295], ["N", 0.5, 0.8333, 0.1295], ["N", 0.5, 0.3333, 0.1295], ["N", 0.6667, 0.6667, 0.1295], ["N", 0.8333, 1.0, 0.1295], ["N", 0.6667, 0.1667, 0.1295], ["N", 0.8333, 0.5, 0.1295], ["N", 0.0, 0.8333, 0.1295], ["N", 1.0, 0.3333, 0.1295], ["Ga", 0.1667, 0.6667, 0.1729], ["Ga", 0.3333, 1.0, 0.1729], ["Ga", 0.1667, 0.1667, 0.1729], ["Ga", 0.3333, 0.5, 0.1729], ["Ga", 0.5, 0.8333, 0.1729], ["Ga", 0.5, 0.3333, 0.1729], ["Ga", 0.6667, 0.6667, 0.1729], ["Ga", 0.8333, 1.0, 0.1729], ["Ga", 0.6667, 0.1667, 0.1729], ["Ga", 0.8333, 0.5, 0.1729], ["Ga", 0.0, 0.8333, 0.1729], ["Ga", 1.0, 0.3333, 0.1729], ["N", 0.0, 0.5, 0.1871], ["N", 0.1667, 0.8333, 0.1871], ["N", 0.0, 0.0, 0.1871], ["N", 0.1667, 0.3333, 0.1871], ["N", 0.3333, 0.6667, 0.1871], ["N", 0.3333, 0.1667, 0.1871], ["N", 0.5, 0.5, 0.1871], ["N", 0.6667, 0.8333, 0.1871], ["N", 0.5, 0.0, 0.1871], ["N", 0.6667, 0.3333, 0.1871], ["N", 0.8333, 0.6667, 0.1871], ["N", 0.8333, 0.1667, 0.1871], ["Ga", 0.0, 0.5, 0.2305], ["Ga", 0.1667, 0.8333, 0.2305], ["Ga", 0.0, 0.0, 0.2305], ["Ga", 0.1667, 0.3333, 0.2305], ["Ga", 0.3333, 0.6667, 0.2305], ["Ga", 0.3333, 0.1667, 0.2305], ["Ga", 0.5, 0.5, 0.2305], ["Ga", 0.6667, 0.8333, 0.2305], ["Ga", 0.5, 0.0, 0.2305], ["Ga", 0.6667, 0.3333, 0.2305], ["Ga", 0.8333, 0.6667, 0.2305], ["Ga", 0.8333, 0.1667, 0.2305], ["N", 0.1667, 0.6667, 0.2447], ["N", 0.3333, 1.0, 0.2447], ["N", 0.1667, 0.1667, 0.2447], ["N", 0.3333, 0.5, 0.2447], ["N", 0.5, 0.8333, 0.2447], ["N", 0.5, 0.3333, 0.2447], ["N", 0.6667, 0.6667, 0.2447], ["N", 0.8333, 1.0, 0.2447], ["N", 0.6667, 0.1667, 0.2447], ["N", 0.8333, 0.5, 0.2447], ["N", 0.0, 0.8333, 0.2447], ["N", 1.0, 0.3333, 0.2447], ["H", 0.3333, 1.0, 0.2674], ["H", 0.1667, 0.1667, 0.2674], ["H", 0.3333, 0.5, 0.2674], ["H", 0.5, 0.8333, 0.2674], ["H", 0.6667, 0.6667, 0.2674], ["H", 0.6667, 0.1667, 0.2674], ["H", 0.8333, 0.5, 0.2674], ["H", 0.0, 0.8333, 0.2674], ["H", 1.0, 0.3333, 0.2674], ["O", 0.3264, 0.3444, 0.7183], ["Tm", 0.0286, 0.8528, 0.9331], ["Tm", 0.2928, 0.7565, 0.8772], ["O", 0.1461, 0.3334, 0.6627], ["Tm", 0.7109, 0.5525, 0.9304], ["O", 0.6083, 0.184, 0.9104], ["O", 0.8695, 0.6978, 0.9602], ["Tm", 0.8406, 0.3711, 0.8174], ["O", 0.3057, 0.1339, 0.6622], ["O", 0.1245, 0.0002, 0.7338], ["O", 0.1436, 0.8335, 0.8932], ["O", 0.1386, 0.47, 0.7181], ["Tm", 0.1199, 0.6175, 0.7468], ["O", 0.3535, 0.6604, 0.9616], ["Tm", 0.5122, 0.0773, 0.8143], ["O", 0.3475, 0.0836, 0.8366], ["O", 0.9809, 0.9043, 0.8353], ["Tm", 0.0514, 0.326, 0.8748], ["Tm", 0.295, 0.7324, 0.8088], ["O", 0.9749, 0.9793, 0.6636], ["O", 0.7102, 0.2309, 0.7834], ["O", 0.3364, 0.1538, 0.8985], ["Tm", 0.4493, 0.4976, 0.7546], ["Tm", 0.5158, 0.8167, 0.9345], ["O", 0.0826, 0.5234, 0.8912], ["O", 0.9737, 0.2988, 0.8307], ["Tm", 0.0163, 0.8508, 0.6934], ["Tm", 0.6193, 0.8485, 0.8159], ["O", 0.6552, 0.9901, 0.7221], ["O", 0.8451, 0.5577, 0.8358], ["O", 0.2768, 0.3337, 0.7776], ["Tm", 0.1983, 0.5114, 0.9335], ["O", 0.6344, 0.7041, 0.846], ["O", 0.0216, 0.0259, 0.9002], ["O", 0.3061, 0.6109, 0.7707], ["O", 0.6512, 0.814, 0.6622], ["Tm", 0.1381, 0.2016, 0.7406], ["O", 0.9935, 0.6664, 0.7181], ["O", 0.1431, 0.8216, 0.6616], ["O", 0.5553, 0.4198, 0.783], ["O", 0.5942, 0.6999, 0.7777], ["Tm", 0.9588, 0.0931, 0.8174], ["O", 0.6586, 0.2209, 0.8464], ["O", 0.1869, 0.3444, 0.9597], ["O", 0.7813, 0.4538, 0.8998], ["O", 0.0095, 0.2185, 0.7762], ["O", 0.3153, 0.8148, 0.7264], ["Tm", 0.7998, 0.8071, 0.7591], ["Tm", 0.8596, 0.0358, 0.9349], ["O", 0.9597, 0.4744, 0.6633], ["Tm", 0.0148, 0.7492, 0.8105], ["O", 0.5282, 0.4657, 0.9044], ["Tm", 0.5554, 0.3053, 0.8812], ["Tm", 0.4888, 0.8035, 0.7452], ["Tm", 0.3059, 0.4966, 0.6889], ["O", 0.872, 0.2009, 0.9006], ["O", 0.8562, 0.7231, 0.9001], ["Tm", 0.6434, 0.6486, 0.6876], ["Tm", 0.8107, 0.9822, 0.6871], ["O", 0.6877, 0.3832, 0.9596], ["Tm", 0.3591, 0.2582, 0.8122], ["Tm", 0.6074, 0.3033, 0.7526], ["O", 0.0268, 0.5125, 0.7891], ["Tm", 0.3113, 0.8182, 0.6795], ["O", 0.7938, 0.9695, 0.7829], ["Tm", 0.1772, 0.024, 0.8668], ["Tm", 0.9822, 0.3244, 0.6884], ["O", 0.8336, 0.1756, 0.9612], ["Tm", 0.6676, 0.5693, 0.8168], ["Tm", 0.2185, 0.2099, 0.9305], ["O", 0.6985, 0.8486, 0.9594], ["O", 0.166, 0.2074, 0.837], ["Tm", 0.8123, 0.1477, 0.7537], ["O", 0.4866, 0.9834, 0.6609], ["O", 0.1843, 0.809, 0.7795], ["O", 0.5141, 0.9816, 0.9611], ["O", 0.9489, 0.1508, 0.7178], ["O", 0.4626, 0.8793, 0.8415], ["O", 0.3194, 0.6552, 0.6604], ["Tm", 0.9617, 0.6218, 0.8782], ["O", 0.6992, 0.9098, 0.9025], ["O", 0.1427, 0.7204, 0.8409], ["Tm", 0.4175, 0.5199, 0.8732], ["O", 0.8054, 0.1523, 0.6634], ["O", 0.4472, 0.9203, 0.9022], ["O", 0.228, 0.3677, 0.8993], ["O", 0.2883, 0.5572, 0.8363], ["Tm", 0.2981, 0.9832, 0.749], ["Tm", 0.4451, 0.2906, 0.688], ["O", 0.4849, 0.643, 0.7174], ["O", 0.0307, 0.0277, 0.9584], ["O", 0.4984, 0.4049, 0.8436], ["O", 0.8144, 0.8166, 0.7129], ["O", 0.825, 0.6576, 0.6653], ["O", 0.3551, 0.1845, 0.9597], ["O", 0.7912, 0.3053, 0.7205], ["O", 0.4738, 0.4786, 0.663], ["O", 0.4901, 0.9058, 0.7852], ["O", 0.7749, 0.0037, 0.8442], ["Tm", 0.6271, 0.1359, 0.6904], ["O", 0.4745, 0.1489, 0.7194], ["Tm", 0.8255, 0.4983, 0.694], ["Tm", 0.158, 0.4161, 0.8], ["Tm", 0.8133, 0.3222, 0.9326], ["O", 0.0105, 0.4868, 0.9562], ["O", 0.2028, 0.8751, 0.9573], ["O", 0.381, 0.6524, 0.9021], ["Tm", 0.8168, 0.8579, 0.8729], ["Tm", 0.4044, 0.0464, 0.9329], ["O", 0.6308, 0.4715, 0.7188], ["Tm", 0.6525, 0.0584, 0.8799], ["O", 0.6433, 0.3181, 0.6657], ["O", 0.4206, 0.1439, 0.779], ["O", 0.8378, 0.6785, 0.784]]}, "definitions": "The barrier for holes is the channel's valence edge less the insulator's, and that for electrons is the insulator's conduction edge less the channel's. By our own rule, the glass's valence edge passes over one filled level for every 20 anions, which in oxides usually puts it 0.2 to 0.7 eV under the highest, and with nitrogen can put it further. Its conduction edge passes over up to as many empty levels that are spread over fewer than ten atoms.", "run_times": ["r²SCAN and HSE06 on the channel's crystal in our DFT code (4 atoms): 11 s on 16 vCPUs (Intel Xeon).", "melt, quench and vibrations of the glass with PET-MAD, 6 runs (100 atoms): 1,040 to 2,305 s each on 4 vCPUs (AMD EPYC, Intel Xeon).", "r²SCAN relaxation of the glass in our DFT code, 6 runs (100 atoms): 101 to 878 s each on 16 vCPUs (AMD EPYC, Intel Xeon).", "levels of the glass in our DFT code, once with HSE06 and twice with dielectric-dependent PBE0, 6 runs (100 atoms): 205 to 472 s each on 16 vCPUs (AMD EPYC, Intel Xeon).", "melt and quench of the insulator on the channel with PET-MAD, 10 runs (282 atoms): 677 to 1,463 s each on 16 vCPUs (AMD EPYC, Intel Xeon).", "r²SCAN relaxation of the stack in our DFT code, 10 runs (372 atoms): 335 to 984 s each on 16 vCPUs (AMD EPYC, Intel Xeon)."]}